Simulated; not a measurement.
{"formula": "Co4InO8", "space_group": "C2/m", "property": "electric field gradients and quadrupole couplings", "method": {"name": "r²SCAN+U (U = 2.3 eV on Co)", "program": "dft", "known_error": "In our tests on 74 crystals, none a known magnet or with a U, 83 quadrupole couplings lay typically 10% from the measured ones, but small ones can be far off, and in four salts with nearly degenerate d orbitals Fe's Mössbauer splittings were mostly 1.6 to 3 times too large."}, "notes": ["The gradients are for atoms at rest. Vzz is the tensor's principal value of largest size. A coupling is the size of eQVzz/h, for the isotope's tabulated quadrupole moment Q (Stone, IAEA, INDC(NDS)-0833, 2021). A site's number counts its element's sites in the structure's order.", "Spin–orbit coupling is left out, which can move the gradients at and beside In. In our tests it moved some heavy elements' by next to nothing, and Bi's in Bi₂Se₃ by over half.", "The remaining notes are on the crystal's structure and ground state.", "In our tests on oxides, the gap in r²SCAN with a U missed measured ones by 0.5 eV on average, and was about as often too wide as too narrow.", "r²SCAN+U can choose the wrong magnetic order, or give one to a crystal that really has none.", "With a U, an order of the d orbitals can distort a crystal far more than it really does."], "caution": "Some of these results are doubtful; see the notes after them.", "values": {"sites": {"Co1": {"Vzz_1e21_V_per_m2": -11.6, "asymmetry": 0.89, "isotope": "59Co", "quadrupole_coupling_size_MHz": 118, "highest_NQR_line_MHz": 23.1}, "Co2": {"Vzz_1e21_V_per_m2": -2.1, "asymmetry": 0.65, "isotope": "59Co", "quadrupole_coupling_size_MHz": 21.4, "highest_NQR_line_MHz": 4.37}, "Co3": {"Vzz_1e21_V_per_m2": -2.45, "asymmetry": 0.3, "isotope": "59Co", "quadrupole_coupling_size_MHz": 24.9, "highest_NQR_line_MHz": 5.29}, "In": {"Vzz_1e21_V_per_m2": -9.51, "asymmetry": 0.49, "Vzz_axis": "at 30° to its shortest bond (to O)", "isotope": "115In", "quadrupole_coupling_size_MHz": 178, "highest_NQR_line_MHz": 29.0}, "O1": {"Vzz_1e21_V_per_m2": 3.3, "asymmetry": 0.48, "isotope": "17O", "quadrupole_coupling_size_MHz": 2.04, "highest_NQR_line_MHz": 0.588}, "O2": {"Vzz_1e21_V_per_m2": 4.6, "asymmetry": 0.61, "isotope": "17O", "quadrupole_coupling_size_MHz": 2.85, "highest_NQR_line_MHz": 0.805}, "O3": {"Vzz_1e21_V_per_m2": -3.85, "asymmetry": 0.39, "isotope": "17O", "quadrupole_coupling_size_MHz": 2.38, "highest_NQR_line_MHz": 0.696}}}, "structure": {"cell": {"a": 9.66, "b": 5.634, "c": 6.086, "beta": 122.88}, "sites": [["Co", "2a", 0, 0, 0], ["Co", "2b", 0, 0.5, 0], ["Co", "4e", 0.25, 0.25, 0], ["In", "2c", 0, 0, 0.5], ["O", "4i", 0.2258, 0, 0.1833], ["O", "4i", 0.2608, 0, 0.8015], ["O", "8j", 0.0164, 0.2423, 0.8014]], "relaxed_in": "r²SCAN+U (U = 2.3 eV on Co)", "starting_structure": "a calculated one from the Alexandria database"}, "ground_state": {"method": "r²SCAN+U", "program": "dft", "energy_above_hull_meV_per_atom": 115, "magnetic_order": "antiferromagnetic"}, "notes_on_the_results": {"notes": ["By Löwdin's projections, In's p orbital along the axis of Vzz holds 0.42 electrons, and the two across it 0.34 each on average. These counts move charge from anions to cations, so they compare only between sites with like neighbours, and to about 0.03 electron. In our tests an imbalance of under 0.2 electron followed the gradient poorly.", "The gradients are those of the magnetic state, whose order, uneven filling of the orbitals or slight distortion can give a site a gradient or an asymmetry that the structure's symmetry forbids. Where it makes a site's atoms differ, the largest is given. Vzz runs from −11.6 to +11.3 at Co1 and from −3.85 to −3.69 at O3. An NQR line leaves out the hyperfine field of that order, which would split it.", "Where the asymmetry is near 1, Vzz's sign and axis say little.", "The remaining notes are on the crystal's structure and ground state.", "The crystal's relaxation began in space group R-3m with 13 atoms in the primitive cell, and didn't keep that symmetry.", "The electrons with a U may settle in several states, and this is the lowest that a search found in this cell."]}, "run_times": {"this_property": ["r²SCAN+U single point with electric field gradients (26 atoms, 147 k-points, spin-polarised): 2.8 min on 16 vCPUs (AMD EPYC).", "r²SCAN+U single point (26 atoms, 147 k-points, spin-polarised): 2.8 min on 16 vCPUs (AMD EPYC).", "Together these used 89 vCPU-minutes."]}}